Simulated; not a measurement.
{"film": "amorphous Ga–Zn oxide (Ga:Zn = 1:5)", "defect": "an oxygen vacancy", "method": "Plane-wave PAW DFT in VASP 6.6.1, with the potentials In_d, Ga_d_GW, Zn, O and H, at 450 eV, in a periodic amorphous cell of about 72 metal atoms, made self-consistent at the one k-point (¼, ¼, ¼). Each run begins with a rough one in PBEsol, which in a charged cell gives a BRMIX warning, as it starts from neutral atoms. Every run is a single point at a structure that r²SCAN relaxed in our DFT code, in a cell that a learned potential had quenched. A defect's structure is a minimum from a search about one site. It needn't be the lowest there, nor its charge the stable one. The cell has one defect for about 100 O, and a uniform background cancels any charge. Its O are matched to the perfect film's by the least movement, which also names any vacant site, and a distance from the defect is from the nearest of that site and its H. r²SCAN and LAK are meta-GGAs, and HSE06 is a screened hybrid. A quadrupole coupling, as NMR sees it, is C_Q = eQV_zz/h, where V_zz is the largest principal value in size of the electric field gradient at the nucleus, with the atoms at rest and no spin. η is that tensor's asymmetry, from 0 to 1, and near 1 the sign of C_Q means little. Q is 2.85783 for ²H, −25.58 for ¹⁷O, 772 for ¹¹⁵In, 107 for ⁷¹Ga and 122 for ⁶⁷Zn, in mb (Pyykkö, Mol. Phys. 116, 1328, 2018), the last good to 8%. The cores are frozen, so their polarisation is left out. The atoms described are any H, any hydroxyl's O, the nearest metal to any H on metal and, where electrons are trapped, the nearby metal or pair of metals whose spheres gain most s electrons in r²SCAN. Beside an H, those must also match the metals that hold the electrons in our DFT code. If that leaves no O or no metal, the most changed one is added, which is that within 4 Å whose 1s level the defect moves most, up or down. In, Ga and Zn count as bonded to O within 2.65, 2.35 and 2.5 Å, and to H within 2.45, 2.2 and 2.25, and H to O within 1.3.", "film's_making": "The film is modelled by 7 cubic, periodic and stoichiometric cells of 150 atoms, with no surface and no hydrogen of their own. A learned potential cooled each from a melt, at 30 K/ps from 1,900 to 700 K, at no pressure. Most compositions were cooled more slowly, but those like this one then tend to crystallise. 1 more of this film's cells was dropped for beginning to crystallise. r²SCAN relaxed the cells to zero pressure, though a cube keeps a shear stress of about 1 GPa, and aged them: it put a vacancy (neutral, and +2) or a proton at each O, or a hydride beside each metal atom, relaxed, undid that and relaxed again, and kept any form that was over 0.04 eV lower with no O–O or metal–metal bond. A wider search can still find lower ones. A sputtered or ALD film isn't made so, and its structure may differ.", "known_errors": "Against PySCF's r²SCAN with all electrons in 11 small molecules, the gradients at In, Ga and Zn were on average 10 to 12% too small with the usual potentials, and 2 to 4% with semicore ones, which free the next s and p shells. With either they were about 4% too small at O, and 3% too large at H. In four cells of amorphous InGaZnO₄, semicore potentials raised In's by 10%, Ga's by 9% and Zn's by 4%. No value here is corrected for that. In five defects' cells with the usual potentials, a cutoff of 600 eV or four k-points moved an element's in r²SCAN by under 1% on average. No larger cell was tried, and no second code has repeated a film.", "lab_check": "Against seven measured couplings of Zn, Ga and O in crystalline oxides and hydroxides, r²SCAN's median miss was 20%, which misses our bar of 15%, LAK's 20% and HSE06's 18%. r²SCAN's were 20 to 26% too small at three Ga, 43% at the one Zn, and up to 17% too large at three O. With semicore potentials, which we tried afterwards, its median miss was 18%. We found none at In or H, or in a film.", "series": "Quadrupole couplings: oxygen vacancies in amorphous Ga–Zn oxide (Ga:Zn = 1:5)", "cell": {"name": "cell 4, site 141", "atoms_with_no_defect": "Ga12 Zn60 O78", "side_Å": 12.46, "film's_density_g/cm³": 5.27}, "charge": "+2", "metals_about_the_vacant_site_in_the_perfect_film": "GaZn2", "atoms_within_4_Å_of_the_defect_or_described_below,_by_their_numbers_in_this_cell,_xyz_in_Å": "the vacant site: 0.00 0.00 0.00; Zn 67: -1.08 -1.42 0.18; Zn 60: 1.20 0.26 1.31; O 146: 0.04 -1.11 1.65; O 139: 2.15 1.30 0.10; O 122: -1.58 1.97 0.52; O 86: -0.98 -2.10 -1.57; Ga 3: -1.85 1.87 -1.28; O 90: -2.84 -0.87 0.59; Zn 68: 1.17 2.85 -0.60; O 89: -0.26 2.44 -2.03; O 140: -1.97 0.57 -2.66; Zn 56: -0.91 -0.70 3.28; Zn 47: 0.50 -1.80 -2.94; Zn 12: -3.02 0.86 1.55; O 147: 1.03 0.01 -3.41; Ga 11: -0.30 1.21 -3.60; O 145: 2.32 0.77 2.92; Zn 51: -2.25 -1.46 -2.95", "nuclei": [{"nucleus": "¹⁷O of atom 140", "is": "the most changed O within 4 Å", "neighbours_(and_how_many_O_each_metal_has)": "Ga at 1.90 Å (4 O), Ga at 2.02 Å (5 O), Zn at 2.06 Å (4 O), Zn at 2.12 Å (4 O)", "from_the_defect_Å": 3.36, "in_the_perfect_film": "Ga at 1.81 Å (4 O), Zn at 1.93 Å (4 O), Zn at 1.96 Å (4 O)", "moved_from_there_Å": 0.74, "in_the_perfect_film_in_r²SCAN": {"C_Q_MHz": 4.6, "η": 0.88}, "C_Q_MHz": {"r²SCAN": 3.16, "LAK": 3.03, "HSE06": 3.3}, "η": {"r²SCAN": 0.52, "LAK": 0.55, "HSE06": 0.5}}, {"nucleus": "⁷¹Ga of atom 3", "is": "the most changed metal within 4 Å", "neighbours": "O at 1.83, 1.84, 1.89 and 1.90 Å; nearest metal Zn at 2.78 Å", "from_the_defect_Å": 2.92, "in_the_perfect_film": "O at 1.81, 1.81, 1.85 and 1.94 Å; nearest metal Zn at 2.99 Å", "moved_from_there_Å": 1.12, "in_the_perfect_film_in_r²SCAN": {"C_Q_MHz": 20.9, "η": 0.84}, "C_Q_MHz": {"r²SCAN": 23.7, "LAK": 23.6, "HSE06": 24.6}, "η": {"r²SCAN": 0.64, "LAK": 0.65, "HSE06": 0.66}}], "other_atoms_within_4_Å": {"columns": "the atom (and its neighbours), its distance from the defect in Å, C_Q in MHz in the perfect film in r²SCAN, the same here in r²SCAN, LAK and HSE06, and η here in r²SCAN", "rows": ["Zn 67 (3 O, was 4 O) 1.79 22.7 57.3 58.2 58.0 0.20", "Zn 60 (3 O, was 4 O) 1.80 49.0 48.4 48.9 49.8 0.79", "O 146 (Zn3, was GaZn3) 1.99 3.28 3.74 3.48 3.84 0.04", "O 139 (Zn4) 2.52 3.88 4.10 3.64 4.30 0.52", "O 122 (Ga2Zn, was Ga2Zn2) 2.58 -4.05 -4.35 -4.22 -4.47 0.90", "O 86 (Zn4) 2.80 -2.80 -2.43 -2.23 -2.55 0.70", "O 90 (GaZn2) 3.03 5.17 4.29 3.98 4.51 0.73", "Zn 68 (4 O) 3.13 24.5 -19.0 -19.1 -19.9 0.61", "O 89 (Ga2Zn2) 3.18 -2.50 1.11 1.02 1.20 0.74", "Zn 56 (4 O) 3.48 -13.4 19.8 20.0 20.4 0.43", "Zn 47 (4 O) 3.49 23.8 21.8 22.3 22.2 0.74", "Zn 12 (4 O) 3.51 -22.2 -20.0 -20.3 -21.0 0.51", "O 147 (GaZn2) 3.57 4.04 4.67 4.36 4.85 0.20", "Ga 11 (5 O, was 4 O) 3.81 9.6 11.7 11.8 -12.0 0.97", "O 145 (Zn4) 3.81 2.40 2.73 2.59 2.86 0.66", "Zn 51 (4 O) 3.99 25.5 -26.1 -26.4 -27.5 0.25"]}, "run_times": ["r²SCAN ground state, with core levels and field gradients, in VASP, 2 runs (149 to 150 atoms): 472 to 489 s each on 16 vCPUs (AMD EPYC, Intel Xeon).", "LAK ground state, with core levels and field gradients, in VASP (149 atoms): 646 s on 16 vCPUs (Intel Xeon).", "HSE06 ground state, with core levels and field gradients, in VASP (149 atoms): 2,649 s on 16 vCPUs (AMD EPYC)."]}